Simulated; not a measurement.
{"formula": "ScPd8Te2", "space_group": "Immm", "property": "Bader charges", "method": {"name": "r²SCAN, with Bader's analysis of the density", "program": "our DFT code", "known_error": "In our tests on over 100 crystals, our DFT code's and VASP's mean charges of an element differed by 0.01 e in the median, and by about 0.3 e at most, in perchlorates, where our DFT code's match a calculation with all the electrons."}, "notes": ["Sites are numbered by element in the order of the structure's list, and are given only where an element's atoms differ by 0.05 e or more.", "A Bader charge is not an oxidation state: in a salt it's usually smaller, and in an alloy it also counts how the atoms share the space.", "Our own script averages the atoms' charges, and gives any maximum of the density on a bond between two like atoms of a non-metal or metalloid to those atoms.", "Electrons between the atoms, as in an electride, count as an atom's unless the density has a maximum there.", "The values leave out spin–orbit coupling."], "values": {"mean_charges_e": {"Sc": 1.68, "Pd": -0.28, "Te": 0.27}, "charges_of_unlike_sites_e": {"Pd1": -0.3, "Pd2": -0.35, "Pd3": -0.23}, "mean_basin_volumes_Å3": {"Sc": 10.0, "Pd": 17.4, "Te": 20.1}}, "structure": {"cell": {"a": 4.037, "b": 7.407, "c": 12.695}, "sites": [["Sc", "2a", 0, 0, 0], ["Pd", "4h", 0, 0.2259, 0.5], ["Pd", "4j", 0.5, 0, 0.1479], ["Pd", "8l", 0, 0.2593, 0.1671], ["Te", "4i", 0, 0, 0.3358]], "relaxed_in": "r²SCAN", "starting_structure": "a calculated one from the Alexandria database"}, "ground_state": {"method": "r²SCAN", "program": "our DFT code", "energy_above_hull_meV_per_atom": 47, "magnetic_order": "none"}, "run_times": {"this_property": ["Our DFT code, r²SCAN single point with Bader charges (11 atoms, 480 k-points): 49 s on 4 vCPUs (Intel Xeon)."]}}